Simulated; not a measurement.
{"formula": "CaMgBi", "space_group": "I4/mmm", "property": "electric field gradients and quadrupole couplings", "method": {"name": "r²SCAN+rVV10", "program": "dft", "known_error": "In our tests on 74 crystals, 83 quadrupole couplings of various elements lay typically 10% from the measured ones, and within 25% four times in five, though small ones can be far off."}, "notes": ["The gradients are for atoms at rest. Vzz is the tensor's principal value of largest size. A coupling is the size of eQVzz/h, for the isotope's tabulated quadrupole moment Q (Stone, IAEA, INDC(NDS)-0833, 2021, and for Bi arXiv:2503.19488). The gradients are calculated with harder PAW data than usual, which can change the gradients at elements other than Bi by about a tenth.", "Spin–orbit coupling is left out, which can move the gradients at and beside Bi. In our tests it moved some heavy elements' by next to nothing, and Bi's in Bi₂Se₃ by over half."], "caution": "Some of these results are doubtful; see the notes after them.", "values": {"sites": {"Ca": {"Vzz_1e21_V_per_m2": 0.26, "asymmetry": 0.0, "isotope": "43Ca", "quadrupole_coupling_size_MHz": 0.256, "highest_NQR_line_MHz": 0.055}, "Mg": {"Vzz_1e21_V_per_m2": -0.68, "asymmetry": 0.0, "isotope": "25Mg", "quadrupole_coupling_size_MHz": 3.28, "highest_NQR_line_MHz": 0.984}, "Bi": {"Vzz_1e21_V_per_m2": 13.5, "asymmetry": 0.0, "Vzz_axis": "along c (towards a neighbouring Ca)", "isotope": "209Bi", "quadrupole_coupling_size_MHz": 138, "highest_NQR_line_MHz": 22.9}}}, "structure": {"cell": {"a": 4.522, "c": 16.34}, "sites": [["Ca", "4e", 0, 0, 0.1662], ["Mg", "4c", 0, 0.5, 0], ["Bi", "4e", 0, 0, 0.3662]], "relaxed_in": "r²SCAN+rVV10", "starting_structure": "a calculated one from the Alexandria database"}, "ground_state": {"method": "r²SCAN+rVV10", "program": "dft", "energy_above_hull_meV_per_atom": 22, "magnetic_order": "none"}, "notes_on_the_results": {"notes": ["By Löwdin's projections, Bi's p orbital along the axis of Vzz holds 1.49 electrons, and the two across it 1.48 each on average. These counts move charge from anions to cations, so they compare only between sites with like neighbours, and to about 0.03 electron. In our tests an imbalance of under 0.2 electron followed the gradient poorly.", "At Ca and Mg, a coarser mesh of k-points may change the gradient by up to a quarter, or by 0.04 × 10²¹ V/m² where it is small."]}, "run_times": {"this_property": ["r²SCAN+rVV10 single point with electric field gradients (6 atoms, 2,352 k-points, 800 eV cutoff): 25 s on 16 vCPUs (AMD EPYC).", "r²SCAN+rVV10 single point with electric field gradients (6 atoms, 1,125 k-points, 800 eV cutoff): 45 s on 4 vCPUs (AMD EPYC).", "r²SCAN+rVV10 single point (6 atoms, 512 k-points): 20 s on 4 vCPUs (AMD EPYC).", "Together these used 11 vCPU-minutes."]}}